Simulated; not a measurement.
{"formula": "NbIr2Pt", "space_group": "P4/mmm", "property": "Bader charges", "method": {"name": "r²SCAN, with Bader's analysis of the density", "program": "our DFT code", "known_error": "In our tests on over 100 crystals, our DFT code's and VASP's mean charges of an element differed by 0.01 e in the median, and by about 0.3 e at most, in perchlorates, where our DFT code's match a calculation with all the electrons."}, "notes": ["A Bader charge is not an oxidation state: in a salt it's usually smaller, and in an alloy it also counts how the atoms share the space.", "Our own script averages the atoms' charges, and gives any maximum of the density on a bond between two like atoms of a non-metal or metalloid to those atoms.", "Electrons between the atoms, as in an electride, count as an atom's unless the density has a maximum there.", "The values leave out spin–orbit coupling."], "structure": {"cell": {"a": 3.957, "c": 3.85}, "sites": [["Nb", "1a", 0, 0, 0], ["Ir", "2e", 0, 0.5, 0.5], ["Pt", "1c", 0.5, 0.5, 0]], "relaxed_in": "r²SCAN", "starting_structure": "a calculated one from the Alexandria database"}, "values": {"mean_charges_e": {"Nb": 1.68, "Ir": -0.53, "Pt": -0.63}, "mean_basin_volumes_Å3": {"Nb": 11.2, "Ir": 16.3, "Pt": 16.4}}, "ground_state": {"method": "r²SCAN", "program": "our DFT code", "energy_above_hull_meV_per_atom": 69, "magnetic_order": "none"}, "run_times": {"this_property": ["Our DFT code, r²SCAN single point with Bader charges (4 atoms, 3,528 k-points): 9 s on 4 vCPUs (AMD EPYC)."]}}